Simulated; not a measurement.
{"formula": "KLiPbCl6", "space_group": "P312", "property": "Bader charges", "method": {"name": "r²SCAN+rVV10, with Bader's analysis of the density", "program": "our DFT code", "known_error": "In our tests on over 100 crystals, our DFT code's and VASP's mean charges of an element differed by 0.01 e in the median, and by about 0.3 e at most, in perchlorates, where our DFT code's match a calculation with all the electrons."}, "notes": ["A Bader charge is not an oxidation state: in a salt it's usually smaller, and in an alloy it also counts how the atoms share the space.", "Our own script averages the atoms' charges, and gives any maximum of the density on a bond between two like atoms of a non-metal or metalloid to those atoms.", "The values leave out spin–orbit coupling.", "The remaining notes are on the crystal's structure and ground state.", "The gap of a halide in r²SCAN+rVV10 is typically 25 to 35% too narrow, by our tests."], "values": {"mean_charges_e": {"K": 0.88, "Li": 0.91, "Pb": 1.78, "Cl": -0.59}, "mean_basin_volumes_Å3": {"K": 21.7, "Li": 3.6, "Pb": 16.5, "Cl": 34.0}}, "structure": {"cell": {"a": 6.576, "c": 6.724}, "sites": [["K", "1a", 0, 0, 0], ["Li", "1d", "1/3", "2/3", 0.5], ["Pb", "1f", "2/3", "1/3", 0.5], ["Cl", "6l", 0.3693, -0.0001, 0.7175]], "relaxed_in": "r²SCAN+rVV10", "starting_structure": "a calculated one from the Alexandria database"}, "ground_state": {"method": "r²SCAN+rVV10", "program": "our DFT code", "energy_above_hull_meV_per_atom": 36, "magnetic_order": "none"}, "notes_on_the_results": {"notes": ["The basins leave out 2% of the cell, where the density is under 0.001 electrons per bohr³."]}, "run_times": {"this_property": ["Our DFT code, r²SCAN+rVV10 single point with Bader charges (9 atoms, 192 k-points): 24 s on 4 vCPUs (Intel Xeon)."]}}